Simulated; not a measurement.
{"formula": "C18H10FeN6Pd", "space_group": "Pnnm", "property": "refractive index and optical absorption", "method": {"name": "r²SCAN+rVV10 by independent particles, moved to HSE06's gap, without excitons, local fields, phonons or spin–orbit coupling", "program": "dft"}, "notes": ["Local fields would lower the index and the absorption most for light polarised perpendicular to its layers. In our tests on four layered semiconductors, that index less the one within the layers was 0.2 to 0.6 too high, so a large birefringence may be half the real one, and a small one many times too small or of the wrong sign.", "The onsets share the error of HSE06's gap. In our tests on eight compounds of Cr, Fe, Co or Ni without moments, HSE06's gap was always wider than the measured one, by 0.5 to 2.3 eV, about as much as it lay above plain r²SCAN's.", "The remaining notes are on the crystal's structure and ground state.", "The gap in r²SCAN+rVV10 is typically 20 to 30% too narrow, by our tests."], "caution": "Some of these results are doubtful; see the notes after them.", "values": {"refractive_index_at_long_wavelengths": 1.87, "electronic_permittivity": 3.5, "refractive_index_at_589_nm": 1.94, "refractive_index_at_589_nm_by_polarisation": {"along a": 2.07, "along b": 1.97, "along c": 1.76}, "birefringence_at_long_wavelengths": 0.284, "birefringence_at_589_nm": 0.315, "abbe_number": 16, "onset_of_direct_absorption_at_1_per_μm_eV": 3.48, "onset_above_band_gap_eV": 0.04, "onset_of_direct_absorption_at_10_per_μm_eV": 3.69, "direct_absorption_at_589_nm_per_μm": 0, "efficiency_of_an_ideal_solar_cell_0.5_μm_thick_by_direct_absorption_percent": 1.3}, "structure": {"cell": {"a": 7.077, "b": 16.955, "c": 7.066}, "sites": [["Fe", "2a", 0, 0, 0], ["Pd", "2c", 0, 0.5, 0], ["C", "4g", 0.0622, 0.2486, 0], ["C", "4g", 0.0915, 0.167, 0], ["C", "4g", 0.1243, 0.7236, 0], ["C", "4g", 0.2176, 0.3014, 0], ["C", "4g", 0.2289, 0.8577, 0], ["C", "4g", 0.27, 0.7779, 0], ["C", "4g", 0.3451, 0.3487, 0], ["C", "8h", 0.1961, 0.5124, 0.1967], ["N", "4g", 0.0508, 0.8851, 0], ["N", "8h", 0.186, 0.0129, 0.1893], ["H", "4g", 0.1512, 0.6607, 0], ["H", "4g", 0.2329, 0.1428, 0], ["H", "4g", 0.3394, 0.9017, 0], ["H", "4g", 0.4161, 0.759, 0], ["H", "4g", 0.4553, 0.3916, 0]], "relaxed_in": "r²SCAN+rVV10", "starting_structure": "a measured one from the Crystallography Open Database"}, "ground_state": {"method": "r²SCAN+rVV10", "program": "dft", "energy_above_hull_meV_per_atom": 350, "magnetic_order": "none"}, "notes_on_the_results": {"notes": ["The shift to HSE06's gap, of 1.31 eV, is probably set by d or f levels. It would then be false for the other transitions, and this spectrum far from the real one.", "Every transition is moved up by 1.31 eV, which makes the least direct gap 3.48 eV, as in HSE06. The band gap in HSE06 is 3.45 eV, and without phonons nothing is absorbed between the two.", "The transition across r²SCAN+rVV10's least direct gap, at Γ, is weak: its Kane energy 2|p|²/m is 0.61 eV, as a mean over polarisations (0.00 along a, 1.8 along b and 0.01 along c). That is summed over the 5 transitions within about 0.03 eV of the lowest. The first transition at that point whose mean Kane energy is 1 eV or more lies 0.69 eV higher.", "Some polarisation reaches 1 per μm at 3.48 eV, and at 3.82 eV all of them do, a spread of 0.34 eV. By axis, it is first reached at 3.58 eV along a, 3.48 eV along b and 3.82 eV along c.", "Up to 10 eV, the mean ε₂, smoothed by 0.1 eV, has 7 peaks, of which the lowest in energy and the most prominent are 1.7 at 3.8 eV, 4.3 at 5.4 eV, 4.8 at 5.8 eV and 3.6 at 8.4 eV.", "If this gap lies between the filled and the empty d levels of Fe, HSE06 may overstate it, since in pyrite it sets such levels over 1 eV farther apart than GW does (Zhang and Jiang, 2021, Front. Chem. 9, 747972). The onsets would then be too high, and the index too low.", "The remaining notes are on the crystal's structure and ground state.", "Its volume ends 12% smaller than in the measured structure from which it began. The calculation leaves out thermal and zero-point expansion.", "An atom of Fe has a shortest bond of 1.89 Å, against 2.04 in the starting structure. So it may have ended in a lower spin state than the real crystal's, and then the structure, moments and gap aren't the real one's.", "The crystal's relaxation began in space group P2_12_12 with 72 atoms in the primitive cell, and ended within 0.03 Å of the higher symmetry of space group Pnnm."], "on_the_method": {"known_error": "In our test on pyrite, in which so large a shift was set by d levels, this method put the edge of absorption over 1 eV too high."}}, "run_times": {"this_property": ["HSE06 single point with band energies (72 atoms, 12 k-points, bands at 6 k-points): 50 s on 32 vCPUs (AMD EPYC).", "r²SCAN+rVV10 single point with independent-particle optics (72 atoms, 18 k-points, 358 bands, k·p interpolation between the k-points): 97 s on 16 vCPUs (AMD EPYC).", "r²SCAN+rVV10 single point with independent-particle optics (72 atoms, 18 k-points, 1 k-point for the optics, 117 empty bands): 49 s on 16 vCPUs (AMD EPYC).", "Together these used 66 vCPU-minutes."]}}